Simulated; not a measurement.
{"formula": "NaNpO3", "space_group": "Cc", "property": "relaxed structure and formation energy", "method": {"name": "r²SCAN+U (U = 1 eV on Np)", "program": "dft", "known_error": "On 18 oxides and halides of Np and Pu in our tests, each left out of the fit of its elements' energies, it missed measured formation enthalpies by 0.04 eV per atom on average, but, partly against estimated enthalpies, it put some halides 0.05 to 0.27 too low."}, "notes": ["A learned potential took the relaxation's first steps, and DFT finished it. No distortion of lower symmetry was looked for, except any that an order of spins or orbitals brings, so the crystal may be unstable against one.", "The values with spin–orbit coupling rest on a further run, with no atom moved and the spins started along c. All the others leave it out.", "The hull is built from a list of measured and predicted phases of these elements, in the same method. Most of those were relaxed by a learned potential and then loosely by DFT, which in a few left the potential's cell as it was.", "The energies of the metals with a U, and of O₂, F₂ and Cl₂, each have a shift that is fitted to measured formation enthalpies.", "A label such as O1 counts that element's sites, in the structure's order.", "The formation energy is relative to bcc Na, Np's fitted energy and O₂'s fitted energy.", "The moments on neptunium are the spins alone, without the orbital moment, which opposes the spin and is usually as large or larger. The real moments on neptunium, and their order, may be quite different, or they may vanish.", "Neptunium has no stable isotope, so this crystal is radioactive.", "The formation energy isn't corrected for spin–orbit coupling.", "In our tests on NpO₂ and PuO₂, the gap in r²SCAN+U was 0.9 to 1.4 eV too narrow (against the measured gaps in McCleskey et al., J. Appl. Phys. 113, 013515, 2013).", "With spin–orbit coupling a gap in r²SCAN+U is usually too narrow, so it needn't be nearer the real one than the gap without.", "r²SCAN+U can choose the wrong magnetic order, or give one to a crystal that really has none."], "caution": "Some of these results are doubtful; see the notes after them.", "values": {"formation_energy_eV_per_atom": -2.879, "energy_above_hull_meV_per_atom": 59, "band_gap_eV": 1.61, "gap_is_direct": false, "least_direct_gap_eV": 1.71, "density_g_per_cm3": 7.12, "volume_Å3_per_atom": 14.36, "magnetic_order": "ferromagnetic", "kind_of_order_is_decided_in_this_method": false, "net_moment_μB_per_formula_unit": 2.0, "band_gap_with_spin_orbit_eV": 1.35, "dimensions_of_bonding": 3, "is_polar": true, "nearest_neighbours_Å": {"Np–O": 2.01, "Na–O": 2.35}, "neighbours": {"Na": "6 O (3 at 2.35 to 2.36 and 3 at 2.65 to 2.87 Å) [2 more O at 3.29 to 3.31 Å]", "Np": "6 O at 2.01 to 2.31 Å [NpO₆ octahedron, uneven bonds, angles 87 to 93°]", "O1": "2 Np at 2.01 and 2.31 Å and 2 Na at 2.36 and 2.87 Å", "O2": "2 Np at 2.01 and 2.31 Å and 2 Na at 2.36 and 2.67 Å", "O3": "2 Np at 2.15 and 2.16 Å and 2 Na at 2.35 and 2.65 Å"}, "shortest_distances_of_other_pairs_Å": {"Na–Np": 3.39}, "lowest_mixture_of_other_formulas": [{"formula": "Na2NpO4", "space_group": "Pbam", "share_of_atoms": 0.7, "formation_energy_eV_per_atom": -2.627, "structure_is_by_analogy": true}, {"formula": "NpO2", "space_group": "Fm-3m", "share_of_atoms": 0.3, "formation_energy_eV_per_atom": -3.662, "structure_is_from": "the Materials Project"}], "energy_above_that_mixture_meV_per_atom": 59}, "structure": {"cell": {"a": 9.882, "b": 5.898, "c": 5.859, "beta": 122.74}, "sites": [["Na", "4a", 0, 0.238, 0], ["Np", "4a", 0.2291, 0.25, 0.6874], ["O", "4a", 0.1785, 0.4341, 0.9207], ["O", "4a", 0.2694, 0.077, 0.4334], ["O", "4a", 0.4795, 0.3438, 0.9258]], "relaxed_in": "r²SCAN+U (U = 1 eV on Np)", "before_relaxation": {"source": "a calculated one, made by putting other elements into a structure from the Materials Project or the Crystallography Open Database and relaxing it with the learned potential PET-OMat", "space_group": "R3c", "cell": {"a": 5.835, "c": 14.666}, "sites": [["Na", "6a", 0, 0, 0], ["Np", "6a", 0, 0, 0.2406], ["O", "18b", 0.0807, 0.3365, 0.3223]]}}, "notes_on_the_results": {"notes": ["Another state ties with parallel spins, which are shown by convention.", "The crystal's relaxation began in space group R3c with 10 atoms in the primitive cell, and didn't keep that symmetry.", "Through its 6 O, Na shares a face with 1 Np, edges with 3 Np, and corners with 6 Na (Na–O–Na 108 to 112°) and 3 Np. Through its 6 O, Np shares a face with 1 Na, edges with 3 Na, and corners with 3 Na and 6 Np (Np–O–Np 148 to 150°).", "Another structure of this formula, one built by analogy with a form of NaUO₃, in space group Pnma, lies 7 meV per atom below the crystal. That structure has a formation energy of −2.886 eV per atom and 14.1 Å³ per atom, and is listed with 20 atoms in its primitive cell. On its own mesh of k-points, that structure's gap is 1.6 eV in r²SCAN+U (a full calculation may find another magnetic order, and a gap that differs by about 1 eV).", "The magnetic order is undecided, since the lowest states are too close to rank with confidence.", "The gap depends on the order: in r²SCAN+U and on the same k-points, another state, with opposed spins and no net moment, has a gap that is 0.33 eV wider.", "Occupations of the f shells' natural orbitals, out of 1 for each spin, with U = 1 eV on Np: Np, majority 0.99, 0.98, 0.41, 0.24, 0.15, 0.10, 0.08 and minority 0.25, 0.18, 0.13, 0.09, 0.07, 0.04, 0.00. These 5f orbitals are found without spin–orbit coupling, which would mix them, so the real states are combinations of them.", "The electrons with a U may settle in several states, and this is the lowest that a search found in this cell. The orbitals with a U have less symmetry than the starting structure, and the atoms were free to follow. An order of f orbitals can distort a crystal far more here than it really does.", "The band gap is indirect, from the zone-boundary point k = (0.5, 0.5, −0.5) to Γ. Both edges of the gap belong to the majority spin. The least direct gap within one spin lies at a point near k = (0.14, 0.21, −0.13). Here k is in the reciprocal axes of the conventional cell."]}, "run_times": {"relaxation_and_ground_state": ["r²SCAN+U single point, 13 runs: from 26 s (10 atoms, 4×4×4 k-mesh, light settings) to 2.4 min (10 atoms, 4×4×4 k-mesh, spin-polarised, light settings) on 4 vCPUs (Intel Xeon), summing to 20 min.", "r²SCAN+U single point, 9 runs (spin-polarised): from 36 s (20 atoms, 32 k-points, light settings) to 4.2 min (20 atoms, 150 k-points) on 16 vCPUs (Intel Xeon), summing to 14 min.", "r²SCAN+U search for the lowest filling of the orbitals, 3 runs (10 atoms, spin-polarised, light settings): from 43 s (3×3×3 k-mesh) to 3.5 min (16 k-points) on 4 vCPUs (Intel Xeon), summing to 4.9 min.", "r²SCAN+U relaxation, 3 runs (10 atoms, spin-polarised): from 2.1 min (4×4×4 k-mesh, 5 steps) to 9.2 min (5×5×5 k-mesh, 15 steps) on 16 vCPUs (Intel Xeon), summing to 14 min.", "r²SCAN+U single point with band energies, 3 runs (10 atoms, 300 k-points, spin-polarised): from 65 s (bands at 35 k-points) to 1.8 min (bands at 134 k-points) on 16 vCPUs (Intel Xeon), summing to 4.5 min.", "r²SCAN+U single point with band energies (10 atoms, 48 k-points, bands at 18 k-points, spin-polarised): 60 s on 4 vCPUs (Intel Xeon).", "r²SCAN+U+SOC single point with band energies, 2 runs (10 atoms, 48 k-points): 2.4 min (bands at 18 k-points) and 4.4 min (with a search for the band edges over many further k-points) on 16 vCPUs (Intel Xeon).", "Together these used 12 vCPU-hours."]}}